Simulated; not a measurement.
{"formula": "HgInPSe", "space_group": "R3m", "property": "Seebeck coefficient against doping and temperature", "of": {"carriers": "holes"}, "method": {"name": "Boltzmann equation at a constant relaxation time, on HSE06's bands with spin–orbit coupling", "program": "The DFT code and BoltzTraP2 26.3.1", "known_error": "In our tests on 16 doped crystals with gaps under 1 eV in r²SCAN, it missed 66 measured coefficients by 20 μV/K in the median, and nine in ten by under 70. Our tests had bands that were fitted to HSE06's levels at fewer k-points."}, "notes": ["Each mass is that of one parabolic band with as many holes and the same conductivity or Seebeck coefficient. Those are of the holes alone, and count the undoped crystal's own among them.", "The values without an axis are for grains of all orientations side by side.", "While one sign of carrier conducts, the coefficient depends on how the relaxation time changes with energy, and not on its length. The second set of values has scattering in proportion to the density of states, which in doped crystals missed measurements by more, nearly always falling short, and sometimes had the wrong sign.", "Doping only moves the Fermi level in the static crystal's bands, which is crude at 10²¹ per cm³. Phonon drag and polarons are left out, and whether the crystal can be so doped or so heated isn't calculated.", "The remaining notes are on the crystal's structure and ground state.", "The ground state's two gaps alone don't show whether spin–orbit coupling has inverted the bands."], "caution": "Some of these results are doubtful; see the notes after them.", "structure": {"cell": {"a": 4.213, "c": 21.064}, "sites": [["Hg", "3a", 0, 0, 0], ["In", "3a", 0, 0, 0.4868], ["P", "3a", 0, 0, 0.1171], ["Se", "3a", 0, 0, 0.6111]], "relaxed_in": "r²SCAN+rVV10", "starting_structure": "a calculated one, made by putting other elements into a structure from the Materials Project or the Crystallography Open Database and relaxing it with the learned potential PET-OMat"}, "values": {"net_doping_per_cm3": [1e+18, 1e+19, 1e+20, 1e+21], "seebeck_coefficient_microvolt_per_K": {"300 K": [396, 223, 112, 42], "600 K": [545, 361, 194, 80], "900 K": [119, 428, 256, 112]}, "seebeck_coefficient_with_scattering_by_density_of_states_microvolt_per_K": {"300 K": [282, 109, 47, 15], "600 K": [229, 232, 99, 33], "900 K": [-361, 34, 146, 53]}, "seebeck_coefficient_by_axis_microvolt_per_K": {"a": {"300 K": [388, 216, 109, 38], "600 K": [539, 354, 189, 75], "900 K": [166, 423, 249, 107]}, "c": {"300 K": [448, 265, 125, 52], "600 K": [571, 393, 215, 94], "900 K": [-8, 449, 281, 128]}}, "conductivity_over_relaxation_time_1e18_per_ohm_m_s": {"300 K": [0.068, 0.6, 4.6, 39], "600 K": [0.05, 0.49, 4.5, 39], "900 K": [0.095, 0.45, 4.3, 38]}, "conductivity_over_relaxation_time_by_axis_1e18_per_ohm_m_s": {"a": {"300 K": [0.089, 0.77, 5.6, 44], "600 K": [0.062, 0.6, 5.4, 43], "900 K": [0.1, 0.53, 5.0, 42]}, "c": {"300 K": [0.026, 0.26, 2.6, 29], "600 K": [0.027, 0.27, 2.7, 30], "900 K": [0.076, 0.28, 2.8, 30]}}, "undoped_seebeck_coefficient_microvolt_per_K": {"300 K": -707, "600 K": -370, "900 K": -242}, "undoped_seebeck_coefficient_with_scattering_by_density_of_states_microvolt_per_K": {"300 K": -929, "600 K": -455, "900 K": -293}, "undoped_seebeck_coefficient_by_axis_microvolt_per_K": {"a": {"300 K": -632, "600 K": -337, "900 K": -219}, "c": {"300 K": -880, "600 K": -440, "900 K": -290}}, "undoped_conductivity_over_relaxation_time_1e18_per_ohm_m_s": {"300 K": 1.9e-05, "600 K": 0.013, "900 K": 0.14}, "undoped_conductivity_over_relaxation_time_by_axis_1e18_per_ohm_m_s": {"a": {"300 K": 1.9e-05, "600 K": 0.013, "900 K": 0.15}, "c": {"300 K": 1.7e-05, "600 K": 0.012, "900 K": 0.14}}, "undoped_carriers_of_each_sign_per_cm3": {"300 K": 35000000000000.0, "600 K": 2.8e+16, "900 K": 3.8e+17}, "fermi_level_below_the_valence_band_top_eV": {"300 K": [-0.05, 0.02, 0.12, 0.36], "600 K": [-0.18, -0.06, 0.09, 0.34], "900 K": [-0.33, -0.16, 0.03, 0.33]}, "conductivity_mass_in_electron_masses": {"300 K": [0.42, 0.47, 0.61, 0.72], "600 K": [0.56, 0.58, 0.63, 0.73], "900 K": [0.63, 0.64, 0.66, 0.74]}, "seebeck_mass_in_electron_masses": {"300 K": [0.47, 0.54, 0.89, 1.4], "600 K": [0.8, 0.82, 0.99, 1.4], "900 K": [1.0, 1.0, 1.1, 1.4]}, "highest_power_factor_over_relaxation_time_1e10_W_per_m_K2_s": {"300 K": 6.9, "600 K": 25, "900 K": 48}, "doping_at_that_power_factor_per_cm3": {"300 K": 1e+21, "600 K": 1e+21, "900 K": 1e+21}, "seebeck_coefficient_at_that_power_factor_microvolt_per_K": {"300 K": 42, "600 K": 80, "900 K": 112}, "with_a_coefficient_of_at_least_100_microvolt_per_K": {"highest_power_factor_over_relaxation_time_1e10_W_per_m_K2_s": {"300 K": 6.2, "600 K": 24}, "doping_at_that_power_factor_per_cm3": {"300 K": 1e+20, "600 K": 6e+20}, "seebeck_coefficient_at_that_power_factor_microvolt_per_K": {"300 K": 100, "600 K": 101}}, "gap_of_these_bands_eV": 0.55}, "ground_state": {"method": "r²SCAN+rVV10", "program": "dft", "energy_above_hull_meV_per_atom": 29, "magnetic_order": "none"}, "notes_on_the_results": {"notes": ["HSE06's levels were calculated at every k-point. A rough fit to them, from r²SCAN's bands, served only to choose the first of those k-points.", "The bands have a gap of 0.55 eV, against a gap of 0.19 eV in r²SCAN with spin–orbit coupling.", "Within 0.3 eV of their top, the valence bands have maxima at Γ (one valley) and at Γ (one valley, 0.12 eV lower).", "The sums count the calculated bands' states within 1.2 eV of the band edges, with BoltzTraP2's limit on the Fermi function's argument (fd._FD_XMAX) set to 60. For the second set, our script finds the mean squared velocity at each energy in bins of 0.005 meV, on up to eight randomly shifted k-meshes.", "BoltzTraP2 interpolated the bands from 205 k-points that symmetry leaves distinct, and misses further points near the edges by about 1 meV. As a check, the sums were repeated with those further points in the interpolation, with other random shifts. That changes the given tables of Seebeck coefficients and conductivities by 1% or less, with a coefficient's size taken as at least 86 μV/K and at most 500.", "The undoped crystal's own electrons and holes change the coefficient by 10 μV/K or more up to 10¹⁹ per cm³ at 900 K, and the second set's often at heavier doping and lower temperature too. Those values hang on the gap, and on giving electrons and holes the same relaxation time.", "The undoped values hang on the gap, and the coefficient above all on the assumption that electrons and holes have the same relaxation time. At 300 and 600 K they hold only for a perfect crystal, since a real one's defects can outnumber so few carriers.", "The highest power factor is sought among the dopings of 10¹⁷ to 10²¹ per cm³ that give the coefficient the carriers' own sign, and leave the Fermi level within 0.5 eV of the gap. At 300, 600 and 900 K it is still rising at one of those limits. At 300 and 600 K its coefficient is under 100 μV/K in size, so the carriers' own conduction of heat would leave a poor thermoelectric.", "The remaining notes are on the crystal's structure and ground state.", "In r²SCAN+rVV10, a gap as narrow as this crystal's is often half the real one, or less."]}, "run_times": {"this_property": ["r²SCAN single point, 2 runs (4 atoms): 7 s (108 k-points) and 7 s (392 k-points) on 4 vCPUs (AMD EPYC).", "r²SCAN single point with band energies, 3 runs (4 atoms, 242 k-points): from 6 s (bands at 3 k-points) to 12 s (bands at 150 k-points) on 4 vCPUs (AMD EPYC), summing to 26 s.", "r²SCAN+SOC single point with band energies, 4 runs (4 atoms, 196 k-points): from 16 s (bands at 6 k-points) to 29 s (bands at 48 k-points) on 4 vCPUs (AMD EPYC), summing to 84 s.", "r²SCAN+SOC single point with band energies, 2 runs (4 atoms, 196 k-points): 11 s (bands at 82 k-points) and 13 s (bands at 73 k-points) on 16 vCPUs (AMD EPYC).", "Gaussian-process model of a hybrid's correction to the bands, 3 runs: 1 to 3 s each on 4 vCPUs (Intel Xeon), summing to 6 s.", "HSE06+SOC single point with band energies, 3 runs (4 atoms, 64 k-points, light settings): from 65 s (bands at 20 k-points) to 5.1 min (bands at 229 k-points) on 16 vCPUs, summing to 7.7 min.", "BoltzTraP2, band interpolation and Boltzmann transport, 2 runs (4 atoms, 10 bands): 30 s (205 irreducible k-points) and 42 s (229 irreducible k-points) on 4 vCPUs (AMD EPYC).", "BoltzTraP2, band interpolation and search for valleys (4 atoms, 10 bands, 205 irreducible k-points): 19 s on 4 vCPUs (AMD EPYC).", "Together these used 2.4 vCPU-hours."]}}